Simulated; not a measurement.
{"formula": "Sc4SeS2", "space_group": "R-3m", "property": "Bader charges", "method": {"name": "r²SCAN, with Bader's analysis of the density", "program": "our DFT code", "known_error": "In our tests on over 100 crystals, our DFT code's and VASP's mean charges of an element differed by 0.01 e in the median, and by about 0.3 e at most, in perchlorates, where our DFT code's match a calculation with all the electrons."}, "notes": ["Sites are numbered by element in the order of the structure's list, and are given only where an element's atoms differ by 0.05 e or more.", "A Bader charge is not an oxidation state: in a salt it's usually smaller, and in an alloy it also counts how the atoms share the space.", "Our own script averages the atoms' charges, and gives any maximum of the density on a bond between two like atoms of a non-metal or metalloid to those atoms.", "Electrons between the atoms, as in an electride, count as an atom's unless the density has a maximum there."], "structure": {"cell": {"a": 3.664, "c": 35.756}, "sites": [["Sc", "6c", 0, 0, 0.1302], ["Sc", "6c", 0, 0, 0.2841], ["Se", "3a", 0, 0, 0], ["S", "6c", 0, 0, 0.4223]], "relaxed_in": "r²SCAN", "starting_structure": "a calculated one from the Alexandria database"}, "values": {"mean_charges_e": {"Sc": 1.23, "Se": -1.44, "S": -1.74}, "charges_of_unlike_sites_e": {"Sc1": 0.84, "Sc2": 1.62}, "mean_basin_volumes_Å3": {"Sc": 15.2, "Se": 27.9, "S": 24.9}}, "ground_state": {"method": "r²SCAN", "program": "our DFT code", "energy_above_hull_meV_per_atom": 33, "magnetic_order": "none"}, "run_times": {"this_property": ["Our DFT code, r²SCAN single point with Bader charges (7 atoms, 784 k-points): 15 s on 4 vCPUs (AMD EPYC)."]}}